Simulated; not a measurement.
{"formula": "RhSbS", "space_group": "P2_13", "property": "piezoelectric response", "method": {"name": "r²SCAN, from the Berry phases and stresses of strained cells, the Born charges and the vibrations at Γ, at 0 K", "program": "our DFT code", "known_error": "In our tests of r²SCAN on three crystals like wurtzite, d₃₃ was 2 to 20% from the measured one, and a soft crystal's coefficients, or those whose electrons' and atoms' parts largely cancel, can be much further off."}, "notes": ["The coefficients are the independent ones of one domain, in Voigt's notation, with x along a and y in the plane of a and b. e is for a held strain, and d for a free crystal.", "The values leave out spin–orbit coupling."], "caution": "The crystal's structure or ground state is in some doubt; see the notes after the results.", "structure": {"cell": {"a": 6.07}, "sites": [["Rh", "4a", 0.261, 0.261, 0.261], ["Sb", "4a", 0.6296, 0.6296, 0.6296], ["S", "4a", 0.8674, 0.8674, 0.8674]], "relaxed_in": "r²SCAN", "starting_structure": "a calculated one from the Materials Project"}, "values": {"largest_longitudinal_e_C_per_m2": 0.13, "largest_longitudinal_d_pC_per_N": 0.9, "largest_shear_d_pC_per_N": 1.6, "size_of_hydrostatic_d_pC_per_N": 0.0, "largest_longitudinal_g_mV_m_per_N": 4.7, "largest_thickness_coupling_k2_percent": 0.0, "largest_shear_thickness_coupling_k2_percent": 0.1, "largest_clamped_film_e31f_C_per_m2": 0.14, "largest_harvesting_figure_GPa": 0.1, "e_C_per_m2": {"e14": -0.11}, "d_pC_per_N": {"d14": -1.6}, "elastic_constants_GPa": {"C11": 269, "C12": 62.2, "C44": 68.6}}, "ground_state": {"method": "r²SCAN", "program": "our DFT code", "energy_above_hull_meV_per_atom": 0, "magnetic_order": "none"}, "notes_on_the_results": {"notes": ["The longitudinal e is largest in size along [111], at −0.13 C/m². Of that, +0.04 comes from the electrons with the atoms held, and −0.17 from the atoms' shifts, to which the vibration at 217 cm⁻¹ (47% Sb and 43% Rh, by kinetic energy) gives −0.35.", "A plate's most nearly longitudinal thickness vibration has a coupling k² of under 0.1%, however the plate is cut. A shear thickness vibration's k² is up to 0.1%, with the normal along (x, y, z) = (0.71, 0.00, 0.71). Its motion is along (x, y, z) = (0.00, 1.00, 0.00), with an e of 0.11 C/m² in size and a stiffness at zero field of 68.6 GPa. The static permittivity along that normal is 22.6.", "In a film that its substrate holds in the plane, the transverse coefficient e₃₁,f, which is the charge on its faces for a stretch in the plane, is up to 0.14 C/m² in size, with the film's normal along (x, y, z) = (0.40, 0.40, 0.83). With that normal, e₃₁,f is +0.14 C/m² for a stretch along (x, y, z) = (0.71, −0.71, 0.00), against +0.03 for one across that. Of the +0.14, −0.04 comes from the electrons with the atoms held, and +0.18 from the atoms' shifts, to which the vibration at 217 cm⁻¹ (47% Sb and 43% Rh, by kinetic energy) gives +0.37. The harvesting figure e₃₁,f²/ε is up to 0.1 GPa, with the normal along (x, y, z) = (0.40, 0.40, 0.83), where the film's relative permittivity is 22.6.", "In size, the largest longitudinal d is 0.9 pC/N, along [111]. The largest voltage coefficient g of a plate with electrodes on its faces, which is d over the free crystal's permittivity, both along its normal, is 4.7 mV m/N, along [111]. The largest shear coefficient of any cut is 1.6 pC/N in size, with the field along [001], and the shear in the plane normal to the field. The crystal isn't polar, so an equal pressure on all sides gives no polarisation.", "The remaining notes are on the crystal's structure and ground state.", "Only estimates put some other structures of this formula higher, so one may still be lower. They rest partly on a stored DFT result in VASP's r²SCAN+D3, shifted by a fit to the scale of our DFT code's r²SCAN, and partly on a structure that a learned potential relaxed, and DFT didn't.", "Without spin–orbit coupling, a narrow gap in r²SCAN of a compound of Sb, Te, Hg or Tl can be too wide as well as too narrow."]}, "run_times": {"this_property": ["Our DFT code, r²SCAN DFPT Γ-point phonons, permittivity and Born charges with their ground state (12 atoms, 5×5×5 k-mesh, 5×5×5 k-mesh for the density and further k-points of its own for the field's response): 40 s on 16 vCPUs (AMD EPYC).", "Our DFT code, r²SCAN single point with Berry-phase polarisation, 3 runs (12 atoms, 6×6×6 k-mesh): 35 to 90 s each on 4 vCPUs (AMD EPYC), summing to 3.5 min.", "Together these used 25 vCPU-minutes."]}}